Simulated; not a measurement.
{"title": "On CuCl₂(001), one Cu atom takes 2 py", "sort": "ligand addition", "process": "A model of a step in thermal atomic layer etching. Materials and reagents are varied systematically, so this pair needn't be a known or workable etch.", "surface": "CuCl₂(001). The reacting atom is one of the top Cu atoms, chosen for its low coordination. It starts with 4 Cl as neighbours, of which no Cl is terminal.", "notation": "Each energy is that of its equation's right side less the left, so it's negative where energy is released. What isn't in square brackets is a gas. py is pyridine.", "series": [{"series": "On chlorides, heavier halides and chlorinated surfaces, a metal atom takes 2 py", "what_changes": "the surface", "here": "CuCl₂(001)"}, {"series": "On CuCl₂(001), one Cu atom takes 2 of a neutral base", "what_changes": "the ligand", "here": "py"}, {"series": "On CuCl₂(001), one Cu atom takes one py after another", "what_changes": "their number", "here": 2}], "method": {"slab": "The slab was cut from the crystal, at r²SCAN+rVV10's lattice, as a stoichiometric and nonpolar one whose ending the learned potential PET-MAD chose. Both its sides were relaxed in r²SCAN+rVV10 before its lowest atoms were held. Its ions start in high spin, all parallel. The searches for lower electronic states keep that order, and no Hubbard U is used. For this record DFT relaxed all but the 30 held atoms of the slab's 90 (Cu₃₀Cl₆₀), in a periodic cell of 13.04 by 13.04 Å at 101° (1.67 nm²) that is 27.5 Å high.", "dft": "Plane-wave PAW DFT in our DFT code, with a cutoff of 570 eV (around which the plane waves fade out), the Γ point alone, Gaussian smearing of 0.02 eV and a dipole correction. Each gas is one molecule in a box, at the same cutoff. Structures were converged on r²SCAN+rVV10's own forces, to 0.03 eV/Å unless a doubt says otherwise, by our optimiser, in which a learned potential only chooses the next point. Each energy is then a single point with a search for lower electronic states, magnetic ones included. The values in HSE06-D3(BJ), rev-vdW-DF2 and RPBE are such single points on r²SCAN+rVV10's structures, and not those methods' own minima or saddles. RPBE has no dispersion term, so can put a state that dispersion binds, as it does a large adsorbed molecule, far too high.", "search": "Each changed surface was searched with the potential PET-MAD-S 1.6, learned from r²SCAN without spin, with D3(BJ) added, in 144 to 480 relaxations from random starts, short hot dynamics, ligands placed anew and hops of anions. The lowest forms were then annealed and ranked again by a second learned potential, for further starts. Only forms in which every ligand is whole and bonded to the reacting atom, and no other metal atom has moved by over 1.6 Å, were counted. Those counts include a deeper search, from new starts and with more moves of anions, for the surface with 2 py on its Cu atom and the surface without its Cu atom and 2 Cl. The vacancy was also searched without the limit on moves, which gained 0.1 eV at most. Molecules' shapes and spins were searched with the learned potential OrbMol-v2. DFT relaxed the lowest one or few of each, and its own lowest is given. A lower form may exist.", "crystal": "The bulk crystal is CuCl₂ in the space group C2/m, relaxed in r²SCAN+rVV10, with a 7×7×4 mesh of k-points. It starts as a ferromagnet, and its largest moment in μB ends at 0.7 in HSE06-D3(BJ), 0.5 in RPBE, 0.5 in rev-vdW-DF2 and 0.6 in r²SCAN+rVV10."}, "known_errors": ["This sort of step hasn't been checked against measurements on surfaces.", "A search with twice the effort and another seed led DFT to a form of one of the changed surfaces over 0.1 eV lower in 11 of 46 repeated cases (by up to 1.33 eV). Those repeats were made without any deeper search. On halides, slabs with 1.5 to 2.1 times the atoms changed 12 cases' energies by 0.076 eV on average (2.1% of their mean size), and by at most 0.22. VASP, on the same structures and where it found the same total moments, changed 26 cases' energies by 0.035 eV on average (1.3% of their mean size), and by at most 0.18. A finer k-mesh changed 24 cases' energies by 0.007 eV on average (0.2% of their mean size), and by at most 0.08.", "With two or more ligands on the atom, one search alone can miss a far lower form. ", "Molecules and crystals passed our check of the changes between like cases, against measured or tabulated enthalpies, which include the vibrations that these energies lack. r²SCAN+rVV10's mean errors, with their shares of the enthalpies' mean size, were 0.17 eV (5%) for 19 sublimations of halides, 0.10 eV (9%) for 13 gaseous dimers and adducts, 0.31 eV (33%) for 9 gas reactions that each exchange two to four F for Cl (half of it from InF₃ alone) and 0.33 eV (35%) for 4 reactions that form gaseous acetylacetonates. In the first two groups its values mostly lie above the enthalpies. On r²SCAN+rVV10's structures the four shares were 4, 8, 50 and 52% in HSE06-D3(BJ); 11, 10, 39 and 46% in rev-vdW-DF2; 43, 42, 41 and 53% in RPBE; 4, 5, 35 and 24% in ωB97M-V.", "Energies are electronic ones, extrapolated to no smearing, with no zero-point, thermal or entropy terms and no spin–orbit coupling. They hold for this slab and coverage, and the slab's size wasn't varied for this case.", "These are differences between minima. No barrier was calculated, nor any decomposition of the ligands, and each gas is the one written molecule, though some would condense or form larger ones."], "values": [{"quantity": "energy to take up the last ligand", "definition": "[the surface with 1 py on its Cu atom] + pyridine → [the surface with 2 py on its Cu atom]", "eV": {"r²SCAN+rVV10": -0.79, "HSE06-D3(BJ)": -0.78, "rev-vdW-DF2": -0.77, "RPBE": 0.04}, "agreement": "The 3 methods with dispersion agree on the sign, and span 0.02 eV, or 3% of r²SCAN+rVV10's value. RPBE, without dispersion, has the opposite sign to r²SCAN+rVV10."}, {"quantity": "energy for the atom to leave with its ligands", "definition": "[the surface with 2 py on its Cu atom] → [the surface without its Cu atom and 2 Cl] + CuCl₂(py)₂", "eV": {"r²SCAN+rVV10": 2.3, "HSE06-D3(BJ)": 2.41, "rev-vdW-DF2": 1.92, "RPBE": -0.26}, "agreement": "The 3 methods with dispersion agree on the sign, and span 0.49 eV, or 21% of r²SCAN+rVV10's value. RPBE, without dispersion, has the opposite sign to r²SCAN+rVV10."}, {"quantity": "energy for the atom to leave as its plain halide", "definition": "[the starting surface] → [the surface without its Cu atom and 2 Cl] + CuCl₂", "eV": {"r²SCAN+rVV10": 3.57, "HSE06-D3(BJ)": 3.71, "rev-vdW-DF2": 2.79, "RPBE": 1.26}, "agreement": "The 3 methods with dispersion agree on the sign, and span 0.92 eV, or 26% of r²SCAN+rVV10's value. RPBE, without dispersion, has the same sign as r²SCAN+rVV10."}, {"quantity": "energy of the whole removal from this site", "definition": "[the starting surface] + 2 pyridine → [the surface without its Cu atom and 2 Cl] + CuCl₂(py)₂", "eV": {"r²SCAN+rVV10": 1.18, "HSE06-D3(BJ)": 1.37, "rev-vdW-DF2": 0.81, "RPBE": 0.04}, "agreement": "The 3 methods with dispersion agree on the sign, and span 0.56 eV, or 47% of r²SCAN+rVV10's value. RPBE, without dispersion, has the same sign as r²SCAN+rVV10."}, {"quantity": "energy of the whole removal from the bulk crystal", "definition": "[one Cu atom's share of the bulk crystal] + 2 pyridine → CuCl₂(py)₂", "eV": {"r²SCAN+rVV10": -0.37, "HSE06-D3(BJ)": -0.23, "rev-vdW-DF2": -0.42, "RPBE": -0.69}, "agreement": "The 3 methods with dispersion agree on the sign, and span 0.19 eV, or 51% of r²SCAN+rVV10's value. RPBE, without dispersion, has the same sign as r²SCAN+rVV10."}], "notes": ["In 5 of the slabs the program warned of a lower magnetic state than the order that is kept.", "In the search for the surface with 1 py on its Cu atom, the learned potential met a form 0.34 eV below its own lowest, in which a ligand was no longer bonded to the reacting atom, and which DFT didn't calculate. That form was passed over, so the state may be metastable.", "In the search for the surface with 2 py on its Cu atom, the learned potential met a form 0.20 eV below its own lowest, in which a ligand was no longer bonded to the reacting atom, and which DFT didn't calculate. That form was passed over, so the state may be metastable.", "With 2 py, the Cu atom has moved 2.5 Å from its site, and is already partly removed.", "In RPBE and rev-vdW-DF2 a slab has next to no gap where r²SCAN+rVV10 gives it one, so those values are less sure.", "HSE06-D3(BJ)'s values are less sure, since the program warned of the surface with 2 py on its Cu atom and the surface without its Cu atom and 2 Cl (lower energy magnetic state).", "rev-vdW-DF2's values are less sure, since the program warned of the starting surface, the surface with 1 py on its Cu atom, the surface with 2 py on its Cu atom, the surface without its Cu atom and 2 Cl and CuCl₂ (lower energy magnetic state, fractionally occupied shell).", "RPBE's values are less sure, since the program warned of the starting surface, the surface with 1 py on its Cu atom, the surface with 2 py on its Cu atom, the surface without its Cu atom and 2 Cl and CuCl₂ (lower energy magnetic state, changed orbitals)."], "states": {"about": "All of these are r²SCAN+rVV10's, unless a key names another method. An atom's number is its place in the cell, and a bonded neighbour is any atom within about 1.3 times the sum of the covalent radii. Atoms' moments are Hirshfeld's. A slab's gap and edges are those of the whole thin slab at its k-points, surface states and underside included, so they aren't the material's own. Where a molecule has no bound empty level, its LUMO is a state of its box. The dipole is the whole cell's, and is positive where its positive end is on top. Numbers differ from state to state. Positions are those of the reacting atom, its ligands and their bonded neighbours, or of the atoms around a vacancy, with the vacuum along +z.", "each": [{"state": "the starting surface", "formula": "Cu₃₀Cl₆₀", "bonded_neighbours_Å": {"Cu22": "Cl46 2.28, Cl54 2.28, Cl73 2.28, Cl81 2.28"}, "bonds_that_tie_it_to_the_surface_Å": {"Cu22": [2.28, 2.28, 2.28, 2.28]}, "bader_charges_e": {"Cu22": 1.01}, "moments_muB": {"cell": 30.0, "Cu22": 0.58, "sizes on the other Cu": "0.58 to 0.58"}, "gap_eV": {"r²SCAN+rVV10": 0.87, "HSE06-D3(BJ)": 2.53}, "band_edges_from_the_vacuum_eV": {"r²SCAN+rVV10": {"highest_filled": -7.12, "lowest_empty": -6.25}, "HSE06-D3(BJ)": {"highest_filled": -7.99, "lowest_empty": -5.46}}, "dipole_e_Å": 0.0, "positions_Å": "Cu22 5.84 7.99 13.11; Cl46 7.50 8.77 11.75; Cl54 5.40 6.21 11.75; Cl73 6.27 9.77 14.47; Cl81 4.18 7.21 14.47"}, {"state": "the surface with 1 py on its Cu atom", "formula": "Cu₃₀C₅H₅NCl₆₀", "other_starts_relaxed_by_dft_lie_higher_by_eV": [0.0, 0.05, 0.32], "bonded_neighbours_Å": {"Cu22": "N91 2.00, Cl81 2.28, Cl54 2.33, Cl55 2.36, Cl73 2.46"}, "bonds_that_tie_it_to_the_surface_Å": {"Cu22": [2.28, 2.33, 2.36, 2.46]}, "ligands'_bonds_to_metal_atoms_Å": ["py: N91–Cu22 2.00"], "rise_from_its_starting_place_Å": 1.51, "bader_charges_e": {"Cu22": 1.03, "N91": -1.3, "sum over the ligands": 0.2}, "moments_muB": {"cell": 30.0, "Cu22": 0.6, "sizes on the other Cu": "0.57 to 0.60"}, "gap_eV": {"r²SCAN+rVV10": 0.63, "HSE06-D3(BJ)": 2.31}, "dipole_e_Å": 1.36}, {"state": "the surface with 2 py on its Cu atom", "formula": "Cu₃₀C₁₀H₁₀N₂Cl₆₀", "other_starts_relaxed_by_dft_lie_higher_by_eV": [0.0, 0.13, 0.33], "bonded_neighbours_Å": {"Cu22": "N102 2.01, N91 2.04, Cl81 2.29, Cl73 2.35, Cl55 2.52"}, "bonds_that_tie_it_to_the_surface_Å": {"Cu22": [2.29, 2.35, 2.52]}, "ligands'_bonds_to_metal_atoms_Å": ["py: N91–Cu22 2.04", "py: N102–Cu22 2.01"], "rise_from_its_starting_place_Å": 2.5, "bader_charges_e": {"Cu22": 1.05, "N91": -1.3, "N102": -1.3, "sum over the ligands": 0.35}, "moments_muB": {"cell": 30.0, "Cu22": 0.59, "sizes on the other Cu": "0.57 to 0.60"}, "gap_eV": {"r²SCAN+rVV10": 0.6, "HSE06-D3(BJ)": 2.27}, "band_edges_from_the_vacuum_eV": {"r²SCAN+rVV10": {"highest_filled": -4.82, "lowest_empty": -4.22}, "HSE06-D3(BJ)": {"highest_filled": -5.62, "lowest_empty": -3.36}}, "dipole_e_Å": 2.12, "positions_Å": "Cu22 5.98 7.76 15.61; Cl55 7.76 6.44 14.39; Cl73 6.14 9.86 14.57; Cl81 4.08 7.37 14.39; N91 5.54 6.17 16.82; C92 4.27 5.80 17.07; C93 3.97 4.62 17.73; C94 5.00 3.78 18.13; C95 6.31 4.18 17.89; C96 6.54 5.37 17.23; H97 3.50 6.45 16.71; H98 2.93 4.35 17.88; H99 4.79 2.84 18.62; H100 7.15 3.56 18.17; H101 7.54 5.69 16.99; N102 7.17 8.56 17.03; C103 8.46 8.25 17.18; C104 9.29 8.94 18.05; C105 8.76 9.99 18.78; C106 7.41 10.31 18.63; C107 6.65 9.57 17.74; H108 8.85 7.44 16.57; H109 10.33 8.68 18.11; H110 9.38 10.57 19.45; H111 6.96 11.12 19.17; H112 5.61 9.81 17.55"}, {"state": "pyridine", "formula": "C₅H₅N", "bader_charges_e": {"N1": -1.24}}, {"state": "the surface without its Cu atom and 2 Cl", "formula": "Cu₂₉Cl₅₈", "other_starts_relaxed_by_dft_lie_higher_by_eV": [0.18, 0.59], "bonded_neighbours_Å": {"Cl53": "Cu24 2.13, Cu10 2.65", "Cl45": "Cu18 2.13, Cu6 2.65", "Cu24": "Cl53 2.13, Cl84 2.23, Cl61 2.26, Cl81 2.55", "Cu18": "Cl45 2.13, Cl69 2.23, Cl39 2.26, Cl70 2.55", "Cu10": "Cl54 2.27, Cl51 2.28, Cl62 2.29, Cl59 2.32, Cl53 2.65", "Cu6": "Cl54 2.27, Cl51 2.28, Cl46 2.29, Cl43 2.32, Cl45 2.65"}, "moments_muB": {"cell": 29.0, "sizes on the other Cu": "0.57 to 0.59"}, "gap_eV": {"r²SCAN+rVV10": 0.5, "HSE06-D3(BJ)": 2.05}, "dipole_e_Å": 0.07, "positions_Å": "Cu6 9.26 7.32 13.03; Cu10 7.19 4.78 13.03; Cu18 7.91 10.75 12.78; Cu24 3.55 5.42 12.78; Cl45 7.45 8.87 11.88; Cl53 5.30 6.25 11.88"}, {"state": "CuCl₂(py)₂", "formula": "CuC₁₀H₁₀N₂Cl₂", "bonded_neighbours_Å": {"Cu1": "N15 2.01, N4 2.01, Cl3 2.21, Cl2 2.21"}, "bader_charges_e": {"Cu1": 1.02, "Cl2": -0.65, "Cl3": -0.65, "N4": -1.29, "N15": -1.29}, "moments_muB": {"molecule": 1.0, "Cu1": 0.59, "Cl2": 0.12, "Cl3": 0.12}, "homo_lumo_gap_eV": {"r²SCAN+rVV10": 1.59, "HSE06-D3(BJ)": 3.48}, "positions_Å": "Cu1 7.68 11.55 9.70; Cl2 6.49 11.05 7.90; Cl3 7.94 12.09 11.83; N4 8.28 9.66 10.04; C5 9.40 9.47 10.75; C6 9.89 8.20 11.02; C7 9.18 7.09 10.58; C8 8.02 7.30 9.86; C9 7.60 8.59 9.60; H10 9.89 10.36 11.12; H11 10.81 8.10 11.59; H12 9.54 6.09 10.79; H13 7.42 6.47 9.50; H14 6.71 8.81 9.02; N15 8.03 13.41 9.01; C16 7.84 14.51 9.76; C17 8.07 15.78 9.26; C18 8.53 15.93 7.96; C19 8.74 14.79 7.20; C20 8.46 13.55 7.75; H21 7.51 14.33 10.77; H22 7.89 16.64 9.90; H23 8.73 16.91 7.55; H24 9.09 14.85 6.18; H25 8.56 12.64 7.18"}, {"state": "CuCl₂", "formula": "CuCl₂", "bonded_neighbours_Å": {"Cu1": "Cl2 2.03, Cl3 2.03"}, "bader_charges_e": {"Cu1": 0.87, "Cl3": -0.43}, "moments_muB": {"molecule": 1.0, "Cu1": 0.49, "Cl2": 0.26, "Cl3": 0.26}}]}, "run_times": ["r²SCAN+rVV10 relaxation in our DFT code, with the learned potential PET-MAD choosing the steps, 16 runs (87 to 112 atoms): 189 to 1,232 s each on 16 vCPUs (AMD EPYC, Intel Xeon).", "r²SCAN+rVV10 single point in our DFT code, with a search for lower electronic states, 16 runs (87 to 112 atoms): 120 to 458 s each on 16 vCPUs (AMD EPYC, Intel Xeon).", "search for low forms with the learned potential PET-MAD and D3(BJ), 7 runs (87 to 112 atoms): 1,234 to 1,934 s each on 16 vCPUs (AMD EPYC, Intel Xeon).", "search for low forms with the learned potential PET-MAD and D3(BJ) (90 atoms): 885 s on 32 vCPUs (Intel Xeon).", "rev-vdW-DF2 single point in our DFT code, with a search for lower electronic states, 5 runs (87 to 112 atoms): 92 to 325 s each on 16 vCPUs (AMD EPYC, Intel Xeon).", "RPBE single point in our DFT code, with a search for lower electronic states, 5 runs (87 to 112 atoms): 75 to 267 s each on 16 vCPUs (AMD EPYC, Intel Xeon).", "HSE06-D3(BJ) single point in our DFT code, with a search for lower electronic states, 5 runs (87 to 112 atoms): 19 to 28 s each on one H200.", "anneals by molecular dynamics, and relaxations with a learned potential, and not DFT, 4 runs (87 to 112 atoms): 73 to 119 s each on one shared H100.", "search for a molecule's low forms with the learned potential OrbMol-v2, 3 runs (3 to 25 atoms): 11 to 136 s each on 8 vCPUs (AMD EPYC, Intel Xeon).", "r²SCAN+rVV10 relaxation of a molecule in our DFT code, with the learned potential OrbMol-v2 choosing the steps, 3 runs (3 to 25 atoms): 60 to 278 s each on 16 vCPUs (AMD EPYC).", "r²SCAN+rVV10 single point of a molecule in our DFT code, with a search for lower electronic states, 2 runs (3 to 11 atoms): 74 to 78 s each on 8 vCPUs (AMD EPYC).", "rev-vdW-DF2 single point of a molecule in our DFT code, with a search for lower electronic states, 2 runs (3 to 11 atoms): 30 to 66 s each on 8 vCPUs (AMD EPYC).", "RPBE single point of a molecule in our DFT code, with a search for lower electronic states, 2 runs (3 to 11 atoms): 16 to 74 s each on 8 vCPUs (AMD EPYC).", "HSE06-D3(BJ) single point of a molecule in our DFT code, with a search for lower electronic states (11 atoms): 37 s on 8 vCPUs (AMD EPYC).", "ωB97M-V single point of a molecule in our DFT code, with a search for lower electronic states (11 atoms): 92 s on 8 vCPUs (AMD EPYC).", "r²SCAN+rVV10 single point of a molecule in our DFT code, with a search for lower electronic states (25 atoms): 181 s on 16 vCPUs (Intel Xeon).", "rev-vdW-DF2 single point of a molecule in our DFT code, with a search for lower electronic states (25 atoms): 53 s on 16 vCPUs (AMD EPYC).", "RPBE single point of a molecule in our DFT code, with a search for lower electronic states (25 atoms): 44 s on 16 vCPUs (AMD EPYC).", "HSE06-D3(BJ) single point of a molecule in our DFT code, with a search for lower electronic states, 2 runs (3 to 25 atoms): 11 to 17 s each on one H200.", "ωB97M-V single point of a molecule in our DFT code, with a search for lower electronic states, 2 runs (3 to 25 atoms): 19 to 24 s each on one H200.", "r²SCAN+rVV10 single point of the bulk crystal in our DFT code, with a search for lower electronic states (3 atoms): 8 s on 16 vCPUs (AMD EPYC).", "rev-vdW-DF2 single point of the bulk crystal in our DFT code, with a search for lower electronic states (3 atoms): 7 s on 16 vCPUs (AMD EPYC).", "RPBE single point of the bulk crystal in our DFT code, with a search for lower electronic states (3 atoms): 7 s on 16 vCPUs (AMD EPYC).", "HSE06-D3(BJ) single point of the bulk crystal in our DFT code, with a search for lower electronic states (3 atoms): 12 s on one H100."]}